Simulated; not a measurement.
{"material": "amorphous Ti₀.₉Zr₀.₁O₂ on 4H-SiC", "family": "amorphous insulators on GaN and silicon carbide", "design": {"channel": "4H-SiC", "host": "Ti", "guest": "Zr", "share": 0.1, "nitrogen": 0}, "what": "one cell of amorphous Ti₀.₉Zr₀.₁O₂", "formula": "Ti31Zr3O68", "method": "Quenched from the melt with the learned potential PET-MAD, which also gave the vibrations, and relaxed with its cell in r²SCAN (our DFT code). The gap with vibrations is from one snapshot, so its difference from the gap at rest is noisy. A gap is at Γ. It passes over one filled level for every 20 anions, and up to as many empty ones that are spread over fewer than ten atoms. The number of empty levels that are passed over is 0 in r²SCAN, 0 in HSE06, and in dielectric-dependent PBE0 0 at rest and 2 in the snapshot. So those four gaps may not all end on the same level. With no empty level passed over in each, and the same filled ones, the gaps would be 3.07, 4.23, 4.62 and 4.09 eV. Our DFT code is version 0.2.0, and VASP is version 6.6.1, in our patched build r10. PET-MAD gives forces in two ways, as the gradient of its energy and by a quicker direct prediction, which needn't agree with it. This cell was quenched with the gradient, and the glasses in the method's own check against measurements with the direct forces. The optical permittivity is from r²SCAN in VASP.", "check_against_measurements": {"summary": "Barriers for holes were compared with 18 photoemission values from three groups, mostly of simple oxides on GaN. A change of insulator within one group's values was 0.63 eV off, against 1.03 eV for predicting no change, but among the metal oxides alone it was hardly better than predicting no change. Barriers for electrons failed the same check (1.6 eV off, no better than no change), and oxynitrides, the interface's own dipole and the other properties are unchecked.", "properties": {"barrier for holes": {"bar": "missed, with an error in a change of 0.63 eV, where 0.5 was allowed and predicting no change gives 1.03", "least_change_taken_as_resolved": "0.65 eV"}}, "failed": {"barrier for electrons": "an error in a change of 1.63 eV, against a bar of 0.50 and 1.60 for predicting no change"}}, "known_limit": "Against 12 measured cases on GaN and SiC, ten of this method's conduction edges were within about 0.8 eV, as often high as low. MgO's was about 3 eV too low, and that of an oxide of Al and Ti 1.5 eV too high. So a change in the barrier for electrons between insulators was no better than predicting none.", "caveats": ["By our own rule, a cell is partly crystallised if its cations' strongest Bragg peak is over half a perfect crystal's. Glassy ones have 0.15 to 0.4 of it, and some lie between.", "The hybrid's gaps of these glasses can miss those of real films by about 2 eV either way. Silica's is 9.9 eV against a measured 8.9 (Afanas'ev and Stesmans, 2000), and MgO's barriers on GaN are 2.3 eV for holes and 0.1 for electrons, against a measured 1.2 and 2.8 (Supardan and colleagues, 2019)."], "quench_ps": 14.7, "partly_crystallised": false, "density_g_cm3": 3.587, "optical_permittivity_zz": 4.767, "gap_ev": {"r2scan": 3.073, "hse06": 4.231, "dielectric_dependent_pbe0": 4.619, "dielectric_dependent_pbe0_with_vibrations": 4.447}, "cations": {"Ti": {"anions_around": 5.226, "median_bond_angstrom": 1.9}, "Zr": {"anions_around": 7.333, "median_bond_angstrom": 2.175}}, "largest_force_left_ev_angstrom": 0.04, "structure_from_learned_potential": {"lattice_angstrom": [[10.992, 0.0, 0.0], [0.0, 10.992, 0.0], [0.0, 0.0, 10.992]], "sites_fractional": [["O", 0.6301, 0.7623, 0.1825], ["O", 0.3764, 0.635, 0.5567], ["O", 0.7024, 0.8956, 0.3769], ["O", 0.2429, 0.404, 0.3907], ["Ti", 0.7763, 0.717, 0.5297], ["Ti", 0.4196, 0.4671, 0.5721], ["O", 0.7836, 0.108, 0.5465], ["Ti", 0.7409, 0.4024, 0.0198], ["O", 0.4977, 0.5185, 0.1922], ["O", 0.9937, 0.5738, 0.2425], ["Ti", 0.2827, 0.7411, 0.1001], ["O", 0.0334, 0.9783, 0.4777], ["Zr", 0.1055, 0.3738, 0.5307], ["O", 0.3413, 0.9599, 0.8727], ["O", 0.3889, 0.6523, 0.011], ["Ti", 0.8426, 0.2817, 0.4482], ["Ti", 0.4486, 0.7851, 0.5059], ["Ti", 0.8296, 0.1909, 0.7001], ["O", 0.5334, 0.2811, 0.2067], ["Ti", 0.1068, 0.0931, 0.5735], ["O", 0.5492, 0.4547, 0.684], ["Zr", 0.0081, 0.0821, 0.8879], ["O", 0.9671, 0.2269, 0.5667], ["Ti", 0.8568, 0.494, 0.2663], ["O", 0.741, 0.7577, 0.923], ["O", 0.4961, 0.4755, 0.4211], ["O", 0.9784, 0.5947, 0.8899], ["O", 0.0914, 0.8518, 0.2579], ["O", 0.0126, 0.2332, 0.0288], ["O", 0.5896, 0.1577, 0.4285], ["O", 0.7057, 0.3687, 0.3666], ["O", 0.6765, 0.2529, 0.7639], ["O", 0.5968, 0.7108, 0.497], ["Ti", 0.7635, 0.726, 0.0794], ["O", 0.7197, 0.2273, 0.0403], ["O", 0.3219, 0.3879, 0.0304], ["O", 0.4064, 0.3001, 0.8068], ["O", 0.2451, 0.6289, 0.2241], ["O", 0.6207, 0.9457, 0.8396], ["O", 0.7613, 0.6059, 0.3611], ["Ti", 0.2412, 0.2995, 0.7942], ["Ti", 0.1475, 0.5238, 0.2929], ["Ti", 0.2286, 0.253, 0.3033], ["Ti", 0.0585, 0.7338, 0.8657], ["O", 0.1851, 0.2478, 0.6504], ["O", 0.7638, 0.5561, 0.1165], ["O", 0.2719, 0.0512, 0.543], ["Ti", 0.4743, 0.9587, 0.7742], ["O", 0.8043, 0.4388, 0.8641], ["Ti", 0.5748, 0.1612, 0.103], ["Ti", 0.4431, 0.4965, 0.0432], ["O", 0.4693, 0.9483, 0.4293], ["O", 0.7787, 0.3498, 0.5953], ["O", 0.1537, 0.746, 0.0026], ["O", 0.4502, 0.2928, 0.5502], ["O", 0.883, 0.0416, 0.0322], ["O", 0.2399, 0.1728, 0.1418], ["O", 0.8365, 0.0503, 0.7857], ["Ti", 0.7184, 0.4534, 0.7075], ["Ti", 0.4149, 0.0984, 0.4932], ["O", 0.3739, 0.1927, 0.358], ["O", 0.4864, 0.0951, 0.6678], ["O", 0.2061, 0.1773, 0.9013], ["Ti", 0.985, 0.4383, 0.8253], ["O", 0.7715, 0.5881, 0.6381], ["O", 0.1272, 0.2069, 0.417], ["O", 0.9951, 0.0782, 0.2226], ["O", 0.9495, 0.3939, 0.3948], ["Ti", 0.2991, 0.0313, 0.0164], ["Zr", 0.5809, 0.6152, 0.3169], ["O", 0.2116, 0.7849, 0.4943], ["O", 0.1388, 0.4, 0.886], ["O", 0.1449, 0.7009, 0.7266], ["O", 0.9262, 0.7521, 0.4739], ["O", 0.2602, 0.4633, 0.6361], ["O", 0.4537, 0.753, 0.3249], ["Ti", 0.5224, 0.2574, 0.7045], ["O", 0.9539, 0.863, 0.855], ["O", 0.0107, 0.4599, 0.6716], ["Ti", 0.7787, 0.8817, 0.8089], ["O", 0.0787, 0.0399, 0.7218], ["Ti", 0.5647, 0.8877, 0.281], ["O", 0.1118, 0.5661, 0.466], ["O", 0.4486, 0.1205, 0.0126], ["O", 0.766, 0.8283, 0.6558], ["O", 0.4521, 0.845, 0.6593], ["O", 0.1404, 0.3769, 0.1949], ["Ti", 0.723, 0.0604, 0.4053], ["Ti", 0.8933, 0.1776, 0.1333], ["Ti", 0.5498, 0.3127, 0.3673], ["Ti", 0.1781, 0.2981, 0.0496], ["O", 0.8862, 0.8152, 0.1282], ["Ti", 0.2041, 0.6429, 0.586], ["O", 0.337, 0.9023, 0.1165], ["O", 0.5877, 0.4371, 0.9775], ["O", 0.8561, 0.3602, 0.1551], ["O", 0.946, 0.2535, 0.8042], ["O", 0.6012, 0.0297, 0.2043], ["Ti", 0.0657, 0.832, 0.4203], ["O", 0.119, 0.9892, 0.0159], ["Ti", 0.0086, 0.9389, 0.1377], ["O", 0.8143, 0.167, 0.3159]]}, "structure_after_r2scan": {"lattice_angstrom": [[10.965, 0.032, -0.066], [0.032, 11.062, 0.062], [-0.066, 0.062, 10.86]], "sites_fractional": [["O", 0.6323, 0.7609, 0.189], ["O", 0.3851, 0.6308, 0.5562], ["O", 0.7245, 0.8957, 0.3944], ["O", 0.237, 0.406, 0.3949], ["Ti", 0.7685, 0.7403, 0.5113], ["Ti", 0.4221, 0.4636, 0.5753], ["O", 0.7847, 0.1132, 0.5461], ["Ti", 0.7395, 0.3981, 0.017], ["O", 0.4916, 0.5063, 0.1953], ["O", 0.987, 0.5748, 0.2401], ["Ti", 0.2911, 0.7407, 0.1066], ["O", 0.0382, 0.9739, 0.4786], ["Zr", 0.1007, 0.3756, 0.5327], ["O", 0.3445, 0.963, 0.8692], ["O", 0.3949, 0.6538, 0.014], ["Ti", 0.841, 0.2842, 0.4491], ["Ti", 0.4094, 0.7955, 0.4916], ["Ti", 0.8271, 0.192, 0.7033], ["O", 0.5388, 0.273, 0.2051], ["Ti", 0.107, 0.0945, 0.571], ["O", 0.5493, 0.4505, 0.6902], ["Zr", 0.01, 0.0832, 0.889], ["O", 0.9671, 0.2304, 0.5687], ["Ti", 0.8495, 0.4941, 0.2646], ["O", 0.7417, 0.7589, 0.9238], ["O", 0.5011, 0.473, 0.4266], ["O", 0.9821, 0.5943, 0.8914], ["O", 0.0945, 0.848, 0.2621], ["O", 0.0133, 0.2296, 0.0314], ["O", 0.5906, 0.1598, 0.43], ["O", 0.7072, 0.3693, 0.3629], ["O", 0.6771, 0.2399, 0.7723], ["O", 0.5878, 0.739, 0.4628], ["Ti", 0.7636, 0.7245, 0.0818], ["O", 0.7215, 0.2213, 0.0424], ["O", 0.3206, 0.3881, 0.0287], ["O", 0.4079, 0.2953, 0.8129], ["O", 0.2419, 0.6247, 0.2249], ["O", 0.6203, 0.942, 0.8337], ["O", 0.7535, 0.6063, 0.3535], ["Ti", 0.2424, 0.2975, 0.7961], ["Ti", 0.1398, 0.5255, 0.2931], ["Ti", 0.2272, 0.2571, 0.3051], ["Ti", 0.0625, 0.7321, 0.8684], ["O", 0.1873, 0.2498, 0.6489], ["O", 0.7612, 0.5534, 0.1103], ["O", 0.2725, 0.0531, 0.5421], ["Ti", 0.4731, 0.9532, 0.7664], ["O", 0.8018, 0.4424, 0.8592], ["Ti", 0.5834, 0.1488, 0.1117], ["Ti", 0.4421, 0.4942, 0.0416], ["O", 0.4657, 0.9522, 0.4242], ["O", 0.7724, 0.3497, 0.5975], ["O", 0.1597, 0.746, 0.006], ["O", 0.4499, 0.2912, 0.5549], ["O", 0.8838, 0.0389, 0.0327], ["O", 0.2407, 0.175, 0.1447], ["O", 0.8403, 0.0482, 0.7862], ["Ti", 0.7196, 0.4675, 0.6984], ["Ti", 0.4165, 0.1019, 0.4947], ["O", 0.3754, 0.2025, 0.3605], ["O", 0.4883, 0.0936, 0.666], ["O", 0.2074, 0.1754, 0.9034], ["Ti", 0.9821, 0.4389, 0.8263], ["O", 0.7522, 0.5988, 0.6178], ["O", 0.1233, 0.2088, 0.4153], ["O", 0.9961, 0.0716, 0.2253], ["O", 0.9492, 0.3974, 0.397], ["Ti", 0.3015, 0.0316, 0.0154], ["Zr", 0.57, 0.6143, 0.3162], ["O", 0.2311, 0.7861, 0.4921], ["O", 0.137, 0.3965, 0.8858], ["O", 0.1495, 0.7018, 0.7258], ["O", 0.9257, 0.7544, 0.467], ["O", 0.2593, 0.4659, 0.6411], ["O", 0.4363, 0.7562, 0.3075], ["Ti", 0.5252, 0.2549, 0.7109], ["O", 0.9569, 0.8593, 0.8563], ["O", 0.0031, 0.4631, 0.6702], ["Ti", 0.7816, 0.8827, 0.8078], ["O", 0.0812, 0.0437, 0.7221], ["Ti", 0.5737, 0.8755, 0.302], ["O", 0.1132, 0.5759, 0.4688], ["O", 0.4545, 0.1126, 0.0219], ["O", 0.7694, 0.8309, 0.6529], ["O", 0.443, 0.8441, 0.6473], ["O", 0.1374, 0.3796, 0.1937], ["Ti", 0.7266, 0.0626, 0.4028], ["Ti", 0.8937, 0.1748, 0.1347], ["Ti", 0.5497, 0.3115, 0.3659], ["Ti", 0.1766, 0.2989, 0.0511], ["O", 0.8879, 0.8121, 0.1297], ["Ti", 0.2126, 0.6344, 0.5918], ["O", 0.3339, 0.9033, 0.1153], ["O", 0.5854, 0.434, 0.9758], ["O", 0.8551, 0.3596, 0.153], ["O", 0.9447, 0.2547, 0.8069], ["O", 0.6146, 0.0211, 0.2242], ["Ti", 0.0707, 0.8282, 0.4233], ["O", 0.1203, 0.9883, 0.0169], ["Ti", 0.0092, 0.936, 0.1372], ["O", 0.8178, 0.1702, 0.3146]]}, "run_times": ["r²SCAN and HSE06 on the channel's crystal in our DFT code (8 atoms): 8 s on 16 vCPUs (Intel Xeon).", "melt and quench of the insulator on the channel with PET-MAD, 10 runs (276 atoms): 709 to 1,585 s each on 16 vCPUs (AMD EPYC, Intel Xeon).", "r²SCAN relaxation of the stack in our DFT code, 10 runs (372 atoms): 201 to 613 s each on 16 vCPUs (AMD EPYC, Intel Xeon).", "melt, quench and vibrations of the glass with PET-MAD, on its energy's gradient, 6 runs (102 atoms): 3,658 to 3,861 s each on 4 vCPUs (AMD EPYC).", "r²SCAN relaxation of the glass in our DFT code, 6 runs (102 atoms): 208 to 464 s each on 16 vCPUs (AMD EPYC, Intel Xeon).", "levels of the glass in our DFT code, once with HSE06 and twice with dielectric-dependent PBE0, 6 runs (102 atoms): 257 to 1,268 s each on 16 vCPUs (AMD EPYC, Intel Xeon)."]}